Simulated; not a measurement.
{"formula": "TaVO5", "space_group": "P2_1/c", "property": "electronic permittivity and Born charges", "method": {"name": "HSE06 perturbation theory, with the ions held, on the structure from r²SCAN", "program": "dft", "known_error": "In our tests of HSE06 on 19 crystals without moments, the electronic permittivity was typically 2% from the measured one, and at worst 35% too low."}, "notes": ["The indices and the reflectance, at normal incidence, hold well below the gap and above the vibrations, and the polarisability is by Clausius and Mossotti's relation. A single permittivity is a mean over directions, and the single index and the reflectance follow from the mean electronic permittivity. The principal indices are listed lowest first, and the birefringence is their spread.", "Tensors have x along a and y in the plane of a and b, and a Born tensor is that of the atom at its site's listed position, with a row for each direction of the field. An element's sites are numbered in the structure's order.", "The structure's stability wasn't tested in HSE06.", "The values leave out spin–orbit coupling.", "The remaining notes are on the crystal's structure and ground state.", "In our tests on thirteen oxides of pentavalent V, the gap in r²SCAN was from 13% narrower than the measured one to 30% wider, and more often wider."], "structure": {"cell": {"a": 13.778, "b": 5.53, "c": 13.901, "beta": 120.34}, "sites": [["Ta", "4e", 0.0587, 0.2472, 0.3578], ["Ta", "4e", 0.4413, 0.7486, 0.7991], ["V", "4e", 0.1544, 0.7406, 0.562], ["V", "4e", 0.3457, 0.2424, 0.9076], ["O", "4e", 0.0054, 0.5197, 0.2604], ["O", "4e", 0.0768, 0.7452, 0.1268], ["O", "4e", 0.1194, 0.5251, 0.9724], ["O", "4e", 0.128, 0.0237, 0.9925], ["O", "4e", 0.2045, 0.248, 0.3654], ["O", "4e", 0.2953, 0.7425, 0.1611], ["O", "4e", 0.3749, 0.522, 0.3669], ["O", "4e", 0.378, 0.0234, 0.3509], ["O", "4e", 0.423, 0.2371, 0.5499], ["O", "4e", 0.4971, 0.0192, 0.757]], "relaxed_in": "r²SCAN", "starting_structure": "a calculated one from the Materials Project"}, "values": {"electronic_permittivity": 4.04, "refractive_index": 2.01, "principal_refractive_indices": [1.998, 2.006, 2.029], "birefringence": 0.031, "reflectance_below_the_gap": 0.113, "electronic_polarisability_Å3_per_formula_unit": 13.7, "electronic_permittivity_tensor": [[4.08, 0, 0.05], [0, 4.03, 0], [0.05, 0, 4.02]], "born_charges_e": [{"site": "Ta1", "mean": 9.08, "tensor": [[9.17, 0.05, -0.36], [-0.03, 9.33, 0.55], [0, -0.58, 8.75]]}, {"site": "Ta2", "mean": 9.08, "tensor": [[8.71, 0.36, 0.26], [-0.36, 9.33, 0.46], [-0.09, -0.47, 9.21]]}, {"site": "V1", "mean": 5.1, "tensor": [[5.2, -0.01, -0.04], [0.02, 4.87, -0.23], [0.74, 0.22, 5.25]]}, {"site": "V2", "mean": 5.1, "tensor": [[5.54, -0.12, 0.56], [0.13, 4.87, -0.21], [-0.23, 0.18, 4.9]]}, {"site": "O1", "mean": -3.35, "tensor": [[-1.32, 0.1, -0.05], [0.11, -4.54, 2.92], [-0.11, 3.11, -4.2]]}, {"site": "O2", "mean": -2.66, "tensor": [[-5.8, -0.11, 1.55], [-0.06, -0.85, 0.06], [1.42, 0.01, -1.33]]}, {"site": "O3", "mean": -2.64, "tensor": [[-0.92, 0.32, 0.31], [0.17, -3.99, -2.73], [0.11, -2.55, -3.0]]}, {"site": "O4", "mean": -2.57, "tensor": [[-0.9, -0.3, 0.26], [-0.18, -3.97, 2.58], [0.11, 2.34, -2.82]]}, {"site": "O5", "mean": -2.97, "tensor": [[-6.99, -0.11, -1.15], [-0.06, -0.84, -0.04], [-1.04, 0.03, -1.08]]}, {"site": "O6", "mean": -2.97, "tensor": [[-3.44, 0.1, -3.03], [0.01, -0.84, 0.06], [-3.15, 0.05, -4.63]]}, {"site": "O7", "mean": -2.57, "tensor": [[-2.22, -1.92, 0.84], [-2.19, -3.99, 1.41], [1.0, 1.39, -1.51]]}, {"site": "O8", "mean": -2.63, "tensor": [[-2.31, 2.05, 0.9], [2.27, -3.97, -1.49], [1.09, -1.54, -1.61]]}, {"site": "O9", "mean": -2.66, "tensor": [[-1.14, 0.02, -1.21], [-0.02, -0.86, 0.08], [-1.07, 0.08, -5.98]]}, {"site": "O10", "mean": -3.36, "tensor": [[-3.58, -2.77, 1.16], [-2.6, -4.55, 1.34], [1.22, 1.43, -1.94]]}]}, "ground_state": {"method": "r²SCAN", "program": "dft", "energy_above_hull_meV_per_atom": 0, "magnetic_order": "none"}, "run_times": {"this_property": ["HSE06 single point (56 atoms, 8 k-points): 63 s on 16 vCPUs (AMD EPYC).", "HSE06 DFPT permittivity and Born charges with their ground state (56 atoms, 8 k-points, further k-points of its own for the field's response): 4.3 min on 32 vCPUs (AMD EPYC).", "Together these used 2.6 vCPU-hours."]}}